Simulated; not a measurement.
{"formula": "SrCaFe2As2F2", "space_group": "P4mm", "property": "refractive index and optical absorption", "method": {"name": "r²SCAN by independent particles, moved to HSE06's gap, without excitons, local fields, phonons or spin–orbit coupling", "program": "dft", "known_error": "We have no test on magnets, and in our tests on 54 other crystals with direct gaps over 1.2 eV, it missed the refractive index measured below the gap by 3% on average."}, "notes": ["HSE06 can hold up moments and open a false gap in a compound that is really a metal, as many with one d electron or a mixed valence are.", "The onsets share the error of HSE06's gap. In our tests on 44 magnetic insulators of 3d metals, HSE06 missed the measured gap, mostly an edge of absorption, by 0.7 eV on average, and was usually too wide.", "The remaining notes are on the crystal's structure and ground state.", "In square sheets of Fe in tetrahedra, r²SCAN gives moments that are too large, and often a gap. Real crystals with such sheets are mostly metals, with smaller moments or, as in FeSe and LiFeAs, no magnetic order.", "r²SCAN can choose the wrong magnetic order, or give one to a crystal that really has none."], "caution": "Some of these results are doubtful; see the notes after them.", "structure": {"cell": {"a": 3.978, "c": 8.791}, "sites": [["Sr", "1a", 0, 0, 0], ["Ca", "1b", 0.5, 0.5, 0.3082], ["Fe", "2c", 0.5, 0, 0.6487], ["As", "1a", 0, 0, 0.488], ["As", "1b", 0.5, 0.5, 0.811], ["F", "2c", 0.5, 0, 0.1664]], "relaxed_in": "r²SCAN", "starting_structure": "a calculated one from the Open Quantum Materials Database"}, "values": {"refractive_index_at_long_wavelengths": 3.05, "electronic_permittivity": 9.28, "refractive_index_at_589_nm": 4.04, "refractive_index_at_589_nm_by_polarisation": {"across c": 4.51, "along c": 2.87}, "birefringence_at_long_wavelengths": 0.863, "birefringence_at_589_nm": 1.924, "abbe_number": null, "onset_of_direct_absorption_at_1_per_μm_eV": 1.18, "onset_above_band_gap_eV": 0.0, "onset_of_direct_absorption_at_10_per_μm_eV": 1.67, "direct_absorption_at_589_nm_per_μm": 7.5, "efficiency_of_an_ideal_solar_cell_0.5_μm_thick_by_direct_absorption_percent": 32.5}, "ground_state": {"method": "r²SCAN", "program": "dft", "energy_above_hull_meV_per_atom": 4, "magnetic_order": "antiferromagnetic"}, "notes_on_the_results": {"notes": ["Every transition is moved up by 0.70 eV, which makes the least direct gap 1.18 eV, as in HSE06. That is also its band gap.", "The transition across r²SCAN's least direct gap is weak: its Kane energy 2|p|²/m is 0.19 eV, as a mean over polarisations (0.29 across c and 0.00 along c). The first transition at that point whose mean Kane energy is 1 eV or more lies 1.34 eV higher.", "Some polarisation reaches 1 per μm at 1.18 eV, and at 1.92 eV all of them do, a spread of 0.74 eV. By axis, it is first reached at 1.18 eV across c and 1.92 eV along c.", "Up to 8 eV, the mean ε₂, smoothed, has peaks of 3.4 at 1.7 eV, 14 at 2.4 eV, 6.2 at 4.1 eV and 7.3 at 6.2 eV.", "Light of 589 nm lies above the direct gap, so the index there is the real part of a complex one, which we haven't tested and which can change fast with the wavelength. The mean index doesn't rise from 656 nm to 486, where it is 3.51 and 3.10, so it has no Abbe number.", "Sunlight (AM1.5G) offers 41.0 mA/cm² above the band gap of 1.18 eV, of which a film 500 nm thick on a mirror, with no reflection at its front, absorbs 39.9. With only the radiative loss of a perfect absorber with that gap, a film's efficiency would be 32.5%. That is as uncertain as the absorption near the edge.", "The shift exceeds the gap that it corrects, so the strength of the absorption near the edge is uncertain. Where that absorption is strong, the index is uncertain too, even at long wavelengths. In a magnet one shift for all transitions is crude, and those within an ion's own shell, which colour many such crystals, are missing. Its magnetic order, with its orbitals, has less symmetry than the given structure, and so adds to any difference between polarisations. Domains, or warmth, would average that part out.", "The order of its spins splits polarisations that the given structure makes alike, so the spread of the onsets is unsure, and the birefringence may owe something to that order.", "The remaining notes are on the crystal's structure and ground state.", "In its magnetic order, a distortion strains the crystal by up to 1.5%, which is averaged out in the structure that is given."]}, "run_times": {"this_property": ["HSE06 single point with band energies (16 atoms, 32 k-points, bands at 4 k-points, spin-polarised): 1.7 min on 16 vCPUs (AMD EPYC).", "r²SCAN single point with independent-particle optics, 2 runs (16 atoms, 147 k-points, spin-polarised): 62 s (1 k-point for the optics, 60 empty bands) and 12 min (96 empty bands) on 16 vCPUs (AMD EPYC).", "Together these used 3.8 vCPU-hours."]}}